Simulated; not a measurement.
{"formula": "Ag6RhF12", "space_group": "R-3", "property": "orbital make-up of the electronic states", "method": {"name": "r²SCAN, with Löwdin's projections of the states", "program": "our DFT code", "known_error": "In our tests on 61 crystals, our DFT code and VASP agreed within 0.05 eV on a centre and 1 point on a share nine times in ten, but another choice of orbitals often changes a share by 10 to 60% of itself, and typically moves a centre by 0.1 eV, or by 0.3 for an early metal's d and 0.7 for a metal's p."}, "notes": ["Our DFT code projects the states on free atoms' orbitals, made orthogonal by Löwdin's method, and our own script averages over energy, so counts and shares are approximate.", "A shell's centre is the mean energy of the middle 80% of its filled states, over all its element's atoms, and its marks are the means around their 10% and 90% points. Its count includes its share of the bonds, so a formally empty shell has one too.", "What a shell has below the lowest energy that is counted, as in the 2s bands of N, O and F, is left out, so its count can be short.", "Energies are from the Fermi level, and states are counted down to −12 eV. A shell may have gaps between its marks, so its centre is a mean and needn't be a level. Weight in a distant band can pull a mark far out, and the centre too.", "Densities of states are of both spins, and are converged to about 5%, except beside narrow peaks and in dips. Those at the Fermi level are averaged over about 0.1 eV, so beside a steep edge they take in its tail.", "The rest of the states lies in shells that aren't named, such as most elements' outer s, or in no orbital, as between the atoms. Most metals' empty p shells aren't projected on, so their neighbours' counts and shares take in part of that weight.", "The remaining notes are on the crystal's structure and ground state.", "Without a U, r²SCAN can turn an insulating oxide or halide with moments into a metal.", "r²SCAN can give a metal moments that are too large, or that the real one lacks, and can choose the wrong order."], "caution": "The crystal's structure or ground state is in some doubt; see the notes after the results.", "structure": {"cell": {"a": 9.972, "c": 9.629}, "sites": [["Ag", "18f", 0.0417, 0.253, 0.6531], ["Rh", "3a", 0, 0, 0], ["F", "18f", 0.0196, 0.2263, 0.3952], ["F", "18f", 0.048, 0.1842, 0.8917]], "relaxed_in": "r²SCAN", "starting_structure": "a calculated one from the Alexandria database"}, "values": {"filled_shells": {"Ag 4d": {"electrons_per_atom": 9.6, "centre_eV": -1.86, "lower_mark_eV": -4.3, "upper_mark_eV": -0.8}, "Rh 4d": {"electrons_per_atom": 6.9, "centre_eV": -2.61, "lower_mark_eV": -6.5, "upper_mark_eV": -0.3}, "F 2p": {"electrons_per_atom": 5.6, "centre_eV": -4.36, "lower_mark_eV": -5.9, "upper_mark_eV": -1.8}}, "states_at_the_fermi_level_per_eV_per_atom": 0.3, "mean_states_per_eV_per_atom_in_ranges_from_the_fermi_level": {"−1.5 to 0 eV": 0.97, "−0.3 to 0 eV": 0.61, "0 to 0.3 eV": 0.39, "0 to 1.5 eV": 0.11}, "shares_at_the_fermi_level_percent": {"Ag 4d": 54, "F 2p": 29, "Rh 4d": 14, "the rest": 3}, "states_at_the_fermi_level_per_eV_per_atom_of_its_element": {"Ag 4d": 0.53, "Rh 4d": 0.79, "F 2p": 0.14}}, "ground_state": {"method": "r²SCAN", "program": "our DFT code", "energy_above_hull_meV_per_atom": 0, "magnetic_order": "ferromagnetic", "kind_of_order_is_decided_in_this_method": false}, "notes_on_the_results": {"notes": ["Within 1.5 eV of the Fermi level the density of states, per eV and atom and averaged over about 0.1 eV, is highest (1.92) at the lower end of that range. Within 1.5 eV of the Fermi level it is lowest (0.000) at +1.30 eV.", "The remaining notes are on the crystal's structure and ground state.", "The magnetic order is undecided, since the lowest states are too close to rank with confidence.", "The Rh ions lie on a symmetry axis and, by a rough count from the net moment, may have their d level partly filled, and no run started from a Jahn–Teller distortion that alternates from ion to ion. So r²SCAN could have missed a gap that needs such a distortion, or an order of the orbitals or charges."]}, "run_times": {"this_property": ["Our DFT code, r²SCAN single point with density of states (19 atoms, 6×6×6 k-mesh, 10×10×10 k-mesh for the density of states, spin-polarised): 57 s on 16 vCPUs (AMD EPYC)."]}}